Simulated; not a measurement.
{"step": "CO2* → CO* + O*", "covered_by": "O*, 15 in the cell, or 12.1 a nm²", "face": "tetragonal MoSi₂(112)", "about": "Part of a network of reactions for the thermal atomic layer deposition of MoSi2 on itself. The slab was cut from the crystal at rev-vdW-DF2's lattice (a = 3.215, c = 7.867 Å), and is 8.3 Å thick, with its lowest 57% of atoms held and Si outermost. In rev-vdW-DF2 it had the lowest surface energy of 19 endings of 9 low-index faces that aren't polar, each in its smallest cell, at chemical potentials midway between those of the film's equilibria with its two neighbouring solids. In rev-vdW-DF2's tests of this slab with Cl, CO and an adatom, a finer k-mesh than the energies' moved an energy of adsorption by up to 0.02 eV (1.8%), a wider cell (where the site was the same) by 0.03 eV (2.3%), and more held layers by 0.09 eV (7.4%), where the percentages are of those energies' mean size. Its outer atoms shift off their symmetric places, in patterns that lie within 0.02 eV a cell of one another. The film is taken to be this form of the crystal, though it may grow in another, or be amorphous.", "method": "Plane-wave PAW DFT in our DFT code. rev-vdW-DF2 made the structures and vibrations, from starts that learned potentials proposed, and r²SCAN+rVV10, optB88-vdW and RPBE are single points on those structures. optB88-vdW is close kin to rev-vdW-DF2, so their agreement shows little. RPBE has no dispersion, so it binds large fragments too weakly, to the slab and to each other. A star marks what is adsorbed. Energies are electronic, with no zero-point energy unless they say so. PET-MAD ran with D3 dispersion. The slab is Mo24Si60, with its lowest 48 atoms held, in a cell of 1.24 nm² by 27.5 Å, with a dipole correction. Its k-mesh is 2×2 shifted for structures and 3×3 for energies, which are extrapolated from a Gaussian smearing of 0.2 eV. Each energy had a search for lower electronic states. rev-vdW-DF2's also tested for a magnet, and the other methods have spin only where it found one. In a bond or a structure the slab's atoms are marked (s) and the layer's (l), and z is from the slab's highest atom under the layer alone. Atoms count as bonded within 1.22 times the sum of their covalent radii plus 0.1 Å, and hollows of different stacking aren't told apart. Wavenumbers are with the slab held still, so by the reduced mass the stretch of a bond to one of its atoms is too low, by up to about half where that atom is much the lighter. The layer is held still too, so the stretch of a heavy atom's bond to one of its light atoms can be several times too low. The layer's copies are spectators, and whatever the equation names is added to them. Every structure has that same count, which stay whole on the slab but are arranged anew, and its energy is taken against the layer alone, as its own search arranged it, which needn't be the lowest way. What is added can squeeze the spectators into the rest of a small cell, which can cost more than on a wide face at this coverage. Only a metal atom that is added, bare or in a complex, may bond to spectators, and not if one of its ligands is their like. Any other bond to one counts as another species, and so as another step. Whether such a layer would form, or last at a process's temperature, isn't tested here. Each reactant and product is at its lowest found, in a cell of its own with the whole layer.", "the_layer_alone_in_rev-vdW-DF2": {"copies_by_their_bonds": {"O to 2 Si": 9, "O to 1 Mo and 2 Si": 6}, "it_rebuilds_the_face": "It moves atoms of the slab by up to about 1.5 Å."}, "search": "The learned potential PET-MAD began 18 scans and 40 guesses with the bonds half made, tried tops in 64 further arrangements of the spectators, and refined the lowest. DFT tried 1 of its lowest paths, and a lower one may exist. Moves between sites, of the spectators too, are taken to be faster than the step.", "known_errors": ["Against 15 barriers of small molecules on Ru, Rh, Ir and NiAl, derived from measurements (three are those of functionals that match molecular beams, one of them RPBE), the mean absolute error was 0.41 eV (46% of the mean size) in rev-vdW-DF2, 0.50 (55%) in r²SCAN+rVV10, 0.35 (39%) in optB88-vdW and 0.16 (18%) in RPBE. On average rev-vdW-DF2 put the 7 from the gas 0.56 eV (77%) too low, the 5 splittings on the surface 0.29 eV (31%) too low and the 3 recombinations 0.28 eV (22%) too high. In rev-vdW-DF2, 29 differences between them of over 0.2 eV (0.87 on average) were 58% off, and 86% had the right sign. So rev-vdW-DF2 missed our pass mark (0.2 eV and 25%, with differences under 50% off and 85% right in sign). RPBE met it. Trends between faces are barely tested. No measured case had a halogen, a precursor or a large ligand, or was on Mo or a silicide.", "That check is of clean faces. Among spectators only two values were checked, water's binding among O on Ru and CO's barrier to burning among O on Rh (with 0.44 of a layer, against the measured 0.5), and the mean absolute error was 0.18 eV (20% of the mean size) in rev-vdW-DF2, 0.33 (37%) in r²SCAN+rVV10, 0.18 (21%) in optB88-vdW and 0.27 (30%) in RPBE. These are too few for a pass.", "A lower arrangement may exist. A fragment that is no step's reactant has seldom had such a start.", "Of 161 random states and tops on covered faces, a search twice as long from another seed found one lower by over 0.1 eV for 29 (18%), by 1.12 eV at most, and only a higher one for 25. It found one for 1 of the 2 that had none.", "In 14 random cases with no spin in the narrower cells, VASP's r²SCAN+rVV10 gave the saddles' heights over their two ends within 0.008 eV of this program's on average (1.0% of their mean size), and 0.04 eV at worst."], "outcome": "The top is a saddle that was converged on DFT's forces, with a negative curvature along its mode. DFT relaxations from its two sides gave the structures before and after it. Those could stop at 0.05 eV/Å, so either may be a shelf and no true minimum.", "top_above_the_reactants_eV": {"covered": {"rev-vdW-DF2": 1.18, "r²SCAN+rVV10": 1.5, "optB88-vdW": 0.71, "RPBE": 0.87, "range": "0.79 eV, 74% of their mean size (0.79 eV without RPBE)"}, "clean": {"rev-vdW-DF2": 0.7, "r²SCAN+rVV10": 0.7, "optB88-vdW": 0.59, "RPBE": 0.61}}, "top_above_the_free_molecule_eV": {"covered": {"rev-vdW-DF2": 0.79, "r²SCAN+rVV10": 0.6, "optB88-vdW": 0.48, "RPBE": 1.32, "range": "0.84 eV, 105% of their mean size (0.31 eV without RPBE)", "signs": "agree"}, "clean": {"rev-vdW-DF2": -0.15, "r²SCAN+rVV10": -0.22, "optB88-vdW": -0.24, "RPBE": 0.49}}, "top_above_the_products_eV": {"covered": {"rev-vdW-DF2": 1.56, "r²SCAN+rVV10": 1.97, "optB88-vdW": 1.17, "RPBE": 1.28, "range": "0.80 eV, 54% of their mean size (0.80 eV without RPBE)"}, "clean": {"rev-vdW-DF2": 0.73, "r²SCAN+rVV10": 0.64, "optB88-vdW": 0.75, "RPBE": 0.57}}, "reaction_energy_eV": {"covered": {"rev-vdW-DF2": -0.39, "r²SCAN+rVV10": -0.47, "optB88-vdW": -0.46, "RPBE": -0.41, "range": "0.08 eV, 18% of their mean size (0.08 eV without RPBE)", "signs": "agree"}, "clean": {"rev-vdW-DF2": -0.03, "r²SCAN+rVV10": 0.05, "optB88-vdW": -0.16, "RPBE": 0.04}}, "rise_of_the_top_from_the_clean_face_eV": {"rev-vdW-DF2": 0.94, "r²SCAN+rVV10": 0.82, "optB88-vdW": 0.72, "RPBE": 0.82, "range": "0.22 eV, 27% of their mean size (0.22 eV without RPBE)", "signs": "agree"}, "rates": {"about": "By transition-state theory, at kT/h over the highest in free energy of the top and the two sides, with no tunnelling, diffusion or count of equivalent paths. Where two fragments meet, a constant is per site, and is to be multiplied by both coverages. The adsorbate's atoms vibrate harmonically on a rigid slab, with imaginary modes and those under 50 cm⁻¹ raised to that, which understates the entropy of what is loosely bound. They leave out the layer's own vibrations and the entropy of its arrangements.", "°C": [200, 300, 400], "forward": {"rev-vdW-DF2_zero_point_change_to_the_top_eV": -0.08, "rev-vdW-DF2_prefactor_over_the_top_at_300_°C_per_s": "1.3e+15", "log10_rate_constant_per_s": {"rev-vdW-DF2": [3.3, 5.5, 7.0], "r²SCAN+rVV10": [-0.1, 2.7, 4.7], "optB88-vdW": [8.2, 9.6, 10.5], "RPBE": [6.6, 8.2, 9.4], "range": [8.3, 6.9, 5.8], "range_without_RPBE": [8.3, 6.9, 5.8]}}, "backward": {"rev-vdW-DF2_zero_point_change_to_the_top_eV": -0.06, "rev-vdW-DF2_prefactor_over_the_top_at_300_°C_per_s": "2.6e+14", "log10_rate_constant_per_s": {"rev-vdW-DF2": [-1.7, 1.2, 3.2], "r²SCAN+rVV10": [-6.0, -2.3, 0.2], "optB88-vdW": [2.5, 4.7, 6.2], "RPBE": [1.3, 3.7, 5.4], "range": [8.5, 7.0, 6.0], "range_without_RPBE": [8.5, 7.0, 6.0]}}, "from_the_gas": {"about": "Of an ideal gas that is trapped at every collision, and then either leaves or takes this step, on 15 sites a nm². It assumes a free way to where the path begins, which may be a ready hole in the layer, so the real chance may be orders of magnitude lower.", "collisions_per_site_and_s_at_10_Pa": [12000.0, 11000.0, 10000.0], "log10_chance_per_collision_if_the_way_in_is_free": {"rev-vdW-DF2": [-10.1, -8.5, -7.4], "r²SCAN+rVV10": [-8.0, -6.8, -6.0], "optB88-vdW": [-6.8, -5.8, -5.1], "RPBE": [-15.7, -13.2, -11.3], "range": [8.9, 7.4, 6.2], "range_without_RPBE": [3.3, 2.7, 2.3]}}}, "in_rev-vdW-DF2": {"apart": {"CO2*": "O to 1 Si (×2); C to 1 Mo and 1 Si", "CO*": "C to 1 Mo", "O*": "O to 1 Mo and 2 Si"}, "along_the_path": {"before": {"eV_against_the_top_on_the_structures_mesh": -0.86, "parting_O1–C2_Å": 1.43, "bonded": "O to 1 Si; C to 1 Si"}, "top": {"eV_against_the_top_on_the_structures_mesh": 0.0, "parting_O1–C2_Å": 2.57, "bonded": "O to 1 Si"}, "after": {"eV_against_the_top_on_the_structures_mesh": -1.59, "parting_O1–C2_Å": 3.58, "bonded": "O to 2 Si"}}, "at_the_top": {"bonds_to_the_slab_Å": {"O1–Si(s)": [1.54]}, "own_bonds_Å": {"C2–O3": 1.13}, "bader_charge_e": -1.41, "bader_charges_e": {"O1": -1.42, "C2": 1.1, "O3": -1.1}, "work_function_eV": {"the_layer_alone": 5.82, "with_it": 6.13}, "wavenumbers_cm-1": "83i 20 64 101 162 233 306 906 2129", "to_the_nearest_spectators_Å": ["O1–O(l) 2.78", "O1–O(l) 2.82", "C2–O(l) 2.84"], "structure_Å": "O1 0.00 0.00 1.91; C2 2.08 -1.47 2.27; O3 2.17 -1.69 3.38; Si(s) -0.66 -0.84 0.81; O(l) -0.97 -2.42 0.96; O(l) -1.76 -0.22 -0.28; O(l) 3.20 -1.16 -0.32"}}, "notes": ["In RPBE the reactant lies above the free molecule at this structure, so barriers and rates from that state mean little there."], "notes_on_the_results": {"doubts": ["CO2*, with the layer, moves an atom of the slab by about 1.56 Å, so it doesn't simply lie on the face as that was cut.", "CO*, with the layer, moves an atom of the slab by about 1.46 Å, so it doesn't simply lie on the face as that was cut.", "O*, with the layer, moves an atom of the slab by about 1.58 Å, so it doesn't simply lie on the face as that was cut.", "The top, with the layer, moves an atom of the slab by about 1.85 Å, so it doesn't simply lie on the face as that was cut."]}, "run_times": ["a search for a fragment's layers with the learned potential PET-MAD (105 atoms): 2,355 s on 16 vCPUs (AMD EPYC).", "anneals by molecular dynamics, and relaxations with a learned potential, and not DFT (99 atoms): 109 s on one shared H100.", "relaxations with a learned potential, and not DFT (99 atoms): 1 s on one shared H100.", "rev-vdW-DF2 relaxation of a slab in our DFT code, 5 runs (99 atoms): 56 to 201 s each on 16 vCPUs (AMD EPYC, Intel Xeon).", "rev-vdW-DF2 single point on a slab in our DFT code, with a search for lower electronic states, 4 runs (99 to 102 atoms): 34 to 548 s each on 16 vCPUs (AMD EPYC, Intel Xeon).", "a search for a fragment's poses with the learned potential PET-MAD (87 atoms): 587 s on 16 vCPUs (AMD EPYC).", "a search for a step's saddles with the learned potential PET-MAD, 2 runs (87 to 102 atoms): 1,658 to 2,662 s each on 16 vCPUs (AMD EPYC, Intel Xeon).", "a search for a fragment's poses among spectators with the learned potential PET-MAD (102 atoms): 677 s on 16 vCPUs (AMD EPYC).", "rev-vdW-DF2 search for a saddle and its ends in our DFT code, with the learned potential PET-MAD choosing the steps (102 atoms): 629 s on 16 vCPUs (AMD EPYC).", "r²SCAN+rVV10 single point on a slab in our DFT code, with a search for lower electronic states, 2 runs (99 to 102 atoms): 128 to 184 s each on 16 vCPUs (AMD EPYC).", "optB88-vdW single point on a slab in our DFT code, with a search for lower electronic states, 2 runs (99 to 102 atoms): 73 to 198 s each on 16 vCPUs (AMD EPYC, Intel Xeon).", "RPBE single point on a slab in our DFT code, with a search for lower electronic states, 2 runs (99 to 102 atoms): 50 to 79 s each on 16 vCPUs (AMD EPYC, Intel Xeon).", "rev-vdW-DF2 force constants of an adsorbate by finite differences in our DFT code (102 atoms): 277 s on 16 vCPUs (AMD EPYC)."]}